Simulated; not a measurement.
{"formula": "YbF3", "space_group": "Pnma", "property": "electric field gradients and quadrupole couplings", "method": {"name": "r²SCAN", "program": "dft", "known_error": "In our tests on 74 crystals, none a known magnet or with a U, 83 quadrupole couplings lay typically 10% from the measured ones, but small ones can be far off, and in four salts with nearly degenerate d orbitals Fe's Mössbauer splittings were mostly 1.6 to 3 times too large."}, "notes": ["The gradients are for atoms at rest. Vzz is the tensor's principal value of largest size. A site's number counts its element's sites in the structure's order.", "Spin–orbit coupling is left out, which can move the gradients at and beside Yb. In our tests it moved some heavy elements' by next to nothing, and Bi's in Bi₂Se₃ by over half.", "The gradients are those of the magnetic state, whose order, uneven filling of the orbitals or slight distortion can give a site a gradient or an asymmetry that the structure's symmetry forbids. Where it makes a site's atoms differ, the largest is given.", "The remaining notes are on the crystal's structure and ground state.", "r²SCAN binds trivalent Yb too weakly, by about 0.6 eV for each Yb atom beyond its usual error, and divalent YbCl₂ by 0.4, in our tests against measurement. It also puts Yb's filled 4f levels too high, which narrows the gap of a compound of divalent Yb or closes it.", "Beside the open 4f shell of trivalent Ce, Eu or Yb, the gap in r²SCAN usually opens at the 4f levels, and was 4 to 8 times too narrow in our tests on five oxides.", "With spin–orbit coupling a gap in r²SCAN is usually too narrow, so it needn't be nearer the real one than the gap without.", "r²SCAN can choose the wrong magnetic order, or give one to a crystal that really has none."], "caution": "Some of these results are doubtful; see the notes after them.", "structure": {"cell": {"a": 6.062, "b": 6.785, "c": 4.598}, "sites": [["Yb", "4c", 0.1337, 0.25, 0.0445], ["F", "4c", 0.4697, 0.25, 0.8806], ["F", "8d", 0.1639, 0.5632, 0.8544]], "relaxed_in": "r²SCAN", "starting_structure": "a measured one from the Crystallography Open Database"}, "values": {"sites": {"Yb": {"Vzz_1e21_V_per_m2": null}, "F1": {"Vzz_1e21_V_per_m2": -4.84, "asymmetry": 0.85, "Vzz_axis": "along b"}, "F2": {"Vzz_1e21_V_per_m2": -5.66, "asymmetry": 0.33, "Vzz_axis": "at 87° to its shortest bond (to Yb)"}}}, "ground_state": {"method": "r²SCAN", "program": "dft", "energy_above_hull_meV_per_atom": 0, "magnetic_order": "ferromagnetic"}, "notes_on_the_results": {"notes": ["In 10²¹ V/m², Vzz comes out as −15.9 (asymmetry 0.71) at Yb. That isn't given as a value, since the f shell may be partly filled, and this calculation can't be relied on for which of its orbitals are filled.", "By Löwdin's projections, F1's p orbital along the axis of Vzz holds 1.89 electrons, and the two across it 1.85 each on average; F2's p orbital along the axis of Vzz holds 1.90 electrons, and the two across it 1.85 each on average. These counts move charge from anions to cations, so they compare only between sites with like neighbours, and to about 0.03 electron. In our tests an imbalance of under 0.2 electron followed the gradient poorly.", "Where the asymmetry is near 1, Vzz's sign and axis say little."]}, "run_times": {"this_property": ["r²SCAN single point with electric field gradients (16 atoms, 192 k-points, spin-polarised): 2.5 min on 16 vCPUs (AMD EPYC).", "r²SCAN single point (16 atoms, 192 k-points, spin-polarised): 2.0 min on 16 vCPUs (AMD EPYC).", "Together these used 73 vCPU-minutes."]}}